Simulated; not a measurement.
{"series": "Scattering at the faces of NiAl (CsCl type), with about 8 N atoms on each nm², laid at random and annealed", "what_changes": "the face", "about": "These values are gathered from the members' own records, and the series may have further members that aren't given here. A pair of members is compared in the methods that have both. The methods disagree on it if two put it in opposite orders, each by more than any stated margin, and it's otherwise too close to tell if one is within that margin. Signs are counted likewise. A percentage is null where the mean size is within the margin. Agreement between methods doesn't show that they're right.", "quantities": [{"quantity": "drift_lost", "methods_and_checks": ["Plane-wave PAW DFT in the DFT code gave the probabilities with which the face reflects each Bloch state at the Fermi level of a half-infinite crystal into each other one. Boltzmann's equation then gave what that costs a current along the face, with the crystal's own band velocities and one mean free path for all states. Nothing is fitted. Structures were relaxed in r²SCAN (with rVV10 under a sheet), in cells about 1 nm wide, but for steps and ordered layers. A learned potential first relaxed any defects and roughness, and annealed or melted any cover that was laid at random, which may have ordered. All methods share those structures. Faces and their endings were chosen by their geometry, and not by their energies. drift_lost is 0 for a face that keeps every electron's velocity along it, and 1 for a diffuse one, and it passes 1 where electrons are turned back. One minus it is the specularity that gives a thick film the same resistivity under Fuchs' boundary condition on this crystal's own Fermi surface. That isn't the one that the free-electron formula would fit, nor the share that keeps its wavevector. The added resistivity times the thickness is for one such face on a film that is much thicker than the mean free path, and doesn't depend on that path. Both are means over the current's directions in the face, unless one is named. A point defect's cross-section is the rise in drift_lost over the flat bare face's, times the area for each defect. The atoms are frozen. Left out are roughness on scales beyond the cell, any conduction by surface states or by a covering layer itself, collisions while an electron lingers at the face, and a thin film's own quantised bands. This method missed its lab check. The main method differed from 14 measured rises in resistivity of thin single-crystal films, of 6 elemental metals, by a factor of 1.8 on average (all too low), with a guessed roughness or cover and the other face diffuse. In the one magnet it was over fourfold too low. It differed from 12 measured effects of covering or roughening a face by a factor of 2.0 on average, and on differences between one metal's covers did hardly better than predicting none. Nearly all of those measurements are from one laboratory. No compound has a firm check. Earlier calculations of scattering at faces missed too. For adsorbates in eight small cells, a cutoff of 570 eV, a thicker slab and a denser self-consistent mesh each moved drift_lost by at most 1.5%, four times the summed k-points by at most 3% (but one bare face's by 7%), and a deeper and finer relaxation by at most 6%. Cells 1.5 times as wide moved it by at most 3% for four rough faces and by +13% for an oxidised one, and raised four lone adsorbates' cross-sections by 0 to 23%. A smearing of 0.2 eV can itself change a face's reflections. Quantum wave packets, in tight-binding models fitted to DFT, were run on wide unrelaxed films 4 to 10 nm thick, with a lifetime of 15 fs. Their rise over the bulk's resistivity was the following multiple of this model's for the same finite film: 1.07 to 1.4 for rough Cu(111) and Cu(100), 1.4 to 1.6 for rough Rh(111), 1.6 to 2.4 for rough Mo(100), 0.8 to 0.9 for flat Cu(111), 1.2 to 1.3 for flat Rh(111), and 1.6 to 1.9 for flat Mo(100). On flat Cu(100) they gave a rise of 2 to 4%, where this model gives under 0.5%."], "members": [{"member": "NiAl(100), ending in Al", "r²SCAN": 0.809, "PBEsol": 0.797, "LAK": 0.8}, {"member": "NiAl(110)", "note": "Of the 7 atoms that were laid on each sample, only 7 and 5 stayed. Its two samples' drift_lost differs by 0.08.", "r²SCAN": 0.888, "PBEsol": 0.881, "LAK": 0.887}], "agreement": {"margin": 0.02, "all methods": {"on_each_member's_sign": {"agree": 2, "disagree": 0}, "on_each_pair's_order": {"agree": 1, "disagree": 0}}, "PBEsol against r²SCAN": {"on_each_member's_sign": {"agree": 2, "disagree": 0}, "on_each_pair's_order": {"agree": 1, "disagree": 0}, "mean_difference": -0.0095, "mean_absolute_difference_as_percent_of_the_mean_size": 1.1, "mean_absolute_difference_in_changes_between_members_as_percent_of_their_mean_size": 6.3}, "LAK against r²SCAN": {"on_each_member's_sign": {"agree": 2, "disagree": 0}, "on_each_pair's_order": {"agree": 1, "disagree": 0}, "mean_difference": -0.005, "mean_absolute_difference_as_percent_of_the_mean_size": 0.6, "mean_absolute_difference_in_changes_between_members_as_percent_of_their_mean_size": 10.1}}}, {"quantity": "one face's added resistivity times the film's thickness, in µΩ cm nm", "methods_and_checks": ["Plane-wave PAW DFT in the DFT code gave the probabilities with which the face reflects each Bloch state at the Fermi level of a half-infinite crystal into each other one. Boltzmann's equation then gave what that costs a current along the face, with the crystal's own band velocities and one mean free path for all states. Nothing is fitted. Structures were relaxed in r²SCAN (with rVV10 under a sheet), in cells about 1 nm wide, but for steps and ordered layers. A learned potential first relaxed any defects and roughness, and annealed or melted any cover that was laid at random, which may have ordered. All methods share those structures. Faces and their endings were chosen by their geometry, and not by their energies. drift_lost is 0 for a face that keeps every electron's velocity along it, and 1 for a diffuse one, and it passes 1 where electrons are turned back. One minus it is the specularity that gives a thick film the same resistivity under Fuchs' boundary condition on this crystal's own Fermi surface. That isn't the one that the free-electron formula would fit, nor the share that keeps its wavevector. The added resistivity times the thickness is for one such face on a film that is much thicker than the mean free path, and doesn't depend on that path. Both are means over the current's directions in the face, unless one is named. A point defect's cross-section is the rise in drift_lost over the flat bare face's, times the area for each defect. The atoms are frozen. Left out are roughness on scales beyond the cell, any conduction by surface states or by a covering layer itself, collisions while an electron lingers at the face, and a thin film's own quantised bands. This method missed its lab check. The main method differed from 14 measured rises in resistivity of thin single-crystal films, of 6 elemental metals, by a factor of 1.8 on average (all too low), with a guessed roughness or cover and the other face diffuse. In the one magnet it was over fourfold too low. It differed from 12 measured effects of covering or roughening a face by a factor of 2.0 on average, and on differences between one metal's covers did hardly better than predicting none. Nearly all of those measurements are from one laboratory. No compound has a firm check. Earlier calculations of scattering at faces missed too. For adsorbates in eight small cells, a cutoff of 570 eV, a thicker slab and a denser self-consistent mesh each moved drift_lost by at most 1.5%, four times the summed k-points by at most 3% (but one bare face's by 7%), and a deeper and finer relaxation by at most 6%. Cells 1.5 times as wide moved it by at most 3% for four rough faces and by +13% for an oxidised one, and raised four lone adsorbates' cross-sections by 0 to 23%. A smearing of 0.2 eV can itself change a face's reflections. Quantum wave packets, in tight-binding models fitted to DFT, were run on wide unrelaxed films 4 to 10 nm thick, with a lifetime of 15 fs. Their rise over the bulk's resistivity was the following multiple of this model's for the same finite film: 1.07 to 1.4 for rough Cu(111) and Cu(100), 1.4 to 1.6 for rough Rh(111), 1.6 to 2.4 for rough Mo(100), 0.8 to 0.9 for flat Cu(111), 1.2 to 1.3 for flat Rh(111), and 1.6 to 1.9 for flat Mo(100). On flat Cu(100) they gave a rise of 2 to 4%, where this model gives under 0.5%."], "members": [{"member": "NiAl(100), ending in Al", "r²SCAN": 9.2, "PBEsol": 9.14, "LAK": 9.03}, {"member": "NiAl(110)", "note": "Of the 7 atoms that were laid on each sample, only 7 and 5 stayed. Its two samples' drift_lost differs by 0.08.", "r²SCAN": 12.3, "PBEsol": 12.13, "LAK": 12.34}], "agreement": {"margin": 0.3, "all methods": {"on_each_member's_sign": {"agree": 2, "disagree": 0}, "on_each_pair's_order": {"agree": 1, "disagree": 0}}, "PBEsol against r²SCAN": {"on_each_member's_sign": {"agree": 2, "disagree": 0}, "on_each_pair's_order": {"agree": 1, "disagree": 0}, "mean_difference": -0.115, "mean_absolute_difference_as_percent_of_the_mean_size": 1.1, "mean_absolute_difference_in_changes_between_members_as_percent_of_their_mean_size": 3.5}, "LAK against r²SCAN": {"on_each_member's_sign": {"agree": 2, "disagree": 0}, "on_each_pair's_order": {"agree": 1, "disagree": 0}, "mean_difference": -0.065, "mean_absolute_difference_as_percent_of_the_mean_size": 1.0, "mean_absolute_difference_in_changes_between_members_as_percent_of_their_mean_size": 6.8}}}]}